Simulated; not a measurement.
{"formula": "ZnP4", "space_group": "P4_12_12", "property": "electric field gradients and quadrupole couplings", "method": {"name": "r²SCAN", "program": "dft", "known_error": "In our tests on 74 crystals, 83 quadrupole couplings of various elements lay typically 10% from the measured ones, and within 25% four times in five, though small ones can be far off."}, "notes": ["The gradients are for atoms at rest. Vzz is the tensor's principal value of largest size. A coupling is the size of eQVzz/h, for the isotope's tabulated quadrupole moment Q (Stone, IAEA, INDC(NDS)-0833, 2021). A site's number counts its element's sites in the structure's order.", "The remaining notes are on the crystal's structure and ground state.", "The gap in r²SCAN is typically 20 to 30% too narrow, by our tests."], "values": {"sites": {"Zn": {"Vzz_1e21_V_per_m2": 5.95, "asymmetry": 0.04, "Vzz_axis": "towards a neighbouring P", "isotope": "67Zn", "quadrupole_coupling_size_MHz": 17.6, "highest_NQR_line_MHz": 5.27}, "P1": {"Vzz_1e21_V_per_m2": -9.0, "asymmetry": 0.74}, "P2": {"Vzz_1e21_V_per_m2": -7.47, "asymmetry": 0.13}}}, "structure": {"cell": {"a": 5.021, "c": 14.531}, "sites": [["Zn", "4a", 0.1969, 0.1969, 0], ["P", "8b", 0.0122, 0.8988, 0.1251], ["P", "8b", 0.0748, 0.6813, 0.799]], "relaxed_in": "r²SCAN", "starting_structure": "a calculated one from the Materials Project"}, "ground_state": {"method": "r²SCAN", "program": "dft", "energy_above_hull_meV_per_atom": 49, "magnetic_order": "none"}, "notes_on_the_results": {"notes": ["Among the atoms of Zn, Vzz lies along 4 different directions."]}, "run_times": {"this_property": ["r²SCAN single point with electric field gradients (20 atoms, 128 k-points): 17 s on 4 vCPUs (AMD EPYC)."]}}